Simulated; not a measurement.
{"formula": "CaNi4Cu8", "space_group": "I4/mmm", "property": "plasma frequency and Fermi velocity", "method": {"name": "r²SCAN", "program": "The DFT code and BoltzTraP2 26.3.1", "known_error": "In our tests on 28 metals, its plasma frequencies missed the measured ones by 13% in the median and were mostly too high, most of all in the magnets Fe and FeSn, at 1.7 and 2.6 times the measured."}, "notes": ["BoltzTraP2 interpolated the bands from 351 irreducible k-points. The sums over the Fermi surface are at 300 K, without spin–orbit coupling. The plasma frequency is Drude's, unscreened. All electrons are taken to have one mean free path λ, which isn't calculated. Correlations that make electrons heavier are left out."], "structure": {"cell": {"a": 8.296, "c": 4.722}, "sites": [["Ca", "2a", 0, 0, 0], ["Ni", "8f", 0.25, 0.25, 0.25], ["Cu", "8i", 0.3522, 0, 0], ["Cu", "8j", 0.2722, 0.5, 0]], "relaxed_in": "r²SCAN", "starting_structure": "a calculated one from the Alexandria database"}, "values": {"plasma_frequency_eV": 4.31, "rms_fermi_velocity_1e5_m_per_s": 4.16, "resistivity_times_mean_free_path_1e-16_ohm_m2": 11.8, "lowest_plasma_frequency_eV": 4.22, "highest_plasma_frequency_eV": 4.49, "resistivity_times_mean_free_path_along_best_axis_1e-16_ohm_m2": 10.6, "resistivity_times_mean_free_path_along_worst_axis_1e-16_ohm_m2": 12.5}, "ground_state": {"method": "r²SCAN", "program": "dft", "energy_above_hull_meV_per_atom": 29, "magnetic_order": "none"}, "notes_on_the_results": {"notes": ["The plasma frequency is 4.22 eV in the ab plane and 4.49 along c, with a root mean square of 4.31. On their own k-mesh, these sums have 0.51 states per eV and atom at the Fermi level.", "The resistivity times λ is 12.5 × 10⁻¹⁶ Ω m² in the ab plane and 10.6 along c, with a harmonic mean of 11.8."]}, "run_times": {"this_property": ["r²SCAN single point with band energies (13 atoms, 320 k-points, bands at 60 k-points): 60 s on 4 vCPUs (Intel Xeon).", "r²SCAN single point with band energies, 4 runs (13 atoms, 320 k-points): from 9 s (bands at 134 k-points) to 19 s (bands at 351 k-points) on 16 vCPUs (AMD EPYC), summing to 62 s.", "BoltzTraP2, band interpolation and Boltzmann transport, 3 runs (13 atoms, 10 bands): from 8 s (60 irreducible k-points) to 8 s (351 irreducible k-points) on 4 vCPUs (Intel Xeon), summing to 24 s.", "Together these used 22 vCPU-minutes."]}}